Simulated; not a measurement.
{"formula": "CuMoO4", "space_group": "P-1", "property": "effective masses", "method": {"name": "r²SCAN without spin–orbit coupling or phonons, as the bare bands' conductivity masses, averaged over each edge's carriers at 300 K", "program": "The DFT code and BoltzTraP2 26.3.1", "known_error": "We have no test on magnets or on bands as narrow as its electrons' and holes', whose masses depend strongly on the functional, and whose real carriers often hop as small polarons."}, "notes": ["A carrier's mass is the harmonic mean over directions.", "The distance to the next band is the least at one k-point, among the states within 0.1 eV of the edge.", "A density-of-states mass is that of one band with both spins which would hold as many carriers.", "The moments are held in their order, which a real crystal may have lost at 300 K. Another order, even of nearly the same energy, can halve or double a heavy mass.", "Values are capped at 50 mₑ. A heavier mass is only rough, and the interpolation's noise can make it far too light.", "Coordinates of k are in the reciprocal axes of the conventional cell.", "The remaining notes are on the crystal's structure and ground state.", "r²SCAN can choose the wrong magnetic order, or give one to a crystal that really has none."], "caution": "Some of these results are doubtful; see the notes after them.", "values": {"electron_mass_mₑ": 11, "electron_masses_by_direction_mₑ": {"at 7° from a": 6.3, "at 10° from c": 9.0, "at 2° from the normal to the ac plane": "over 50"}, "electron_density_of_states_mass_mₑ": 7.2, "effective_density_of_conduction_states_at_300_K_per_cm3": 4.8e+20, "conduction_bottom_at": "near k = (0.38, 0.19, −0.53)", "distance_to_the_next_conduction_band_of_its_spin_eV": 0.0, "distance_to_the_conduction_bottom_of_the_other_spin_eV": 0.17, "hole_mass_mₑ": 18, "hole_masses_by_direction_mₑ": {"at 16° from the normal to the ac plane": 11, "at 16° from a": 24, "at 13° from c": 38}, "hole_density_of_states_mass_mₑ": 7.1, "effective_density_of_valence_states_at_300_K_per_cm3": 4.8e+20, "valence_top_at": "zone-boundary point k = (0, 0.5, −0.5)", "distance_to_the_next_valence_band_of_its_spin_eV": 0.0, "distance_to_the_valence_top_of_the_other_spin_eV": 0.25}, "structure": {"cell": {"a": 6.758, "b": 8.354, "c": 9.966, "alpha": 97.27, "beta": 106.67, "gamma": 100.89}, "sites": [["Cu", "2i", 0.0387, 0.117, 0.2624], ["Cu", "2i", 0.2481, 0.699, 0.9073], ["Cu", "2i", 0.453, 0.2942, 0.5102], ["Mo", "2i", 0.007, 0.727, 0.3949], ["Mo", "2i", 0.3017, 0.4191, 0.1542], ["Mo", "2i", 0.4921, 0.9629, 0.7506], ["O", "2i", -0.0009, 0.091, 0.6789], ["O", "2i", 0.0494, 0.2772, 0.1343], ["O", "2i", 0.0845, 0.444, 0.7418], ["O", "2i", 0.1563, 0.2892, 0.4911], ["O", "2i", 0.2459, 0.8559, 0.7779], ["O", "2i", 0.2452, 0.5667, 0.0503], ["O", "2i", 0.2745, 0.7359, 0.4997], ["O", "2i", 0.3425, 0.162, 0.3162], ["O", "2i", 0.3426, 0.9265, 0.0869], ["O", "2i", 0.4346, 0.1052, 0.6448], ["O", "2i", 0.4325, 0.5203, 0.3327], ["O", "2i", 0.4669, 0.3095, 0.0911]], "relaxed_in": "r²SCAN", "starting_structure": "a calculated one from the Materials Project"}, "ground_state": {"method": "r²SCAN", "program": "dft", "energy_above_hull_meV_per_atom": 10, "magnetic_order": "ferrimagnetic", "kind_of_order_is_decided_in_this_method": false}, "notes_on_the_results": {"notes": ["Electrons, whose edge lies at a point near k = (0.38, 0.19, −0.53): 6.34 mₑ at 7° from a, 9.01 at 10° from c and 100 at 2° from the normal to the ac plane, with a harmonic mean of 10.8. Their density-of-states mass, that of one band with both spins which would hold as many carriers as all their valleys do, is 7.16 mₑ. At the edge's own wavevector, the next band of its spin lies 0.08 eV higher. Among the states within 0.1 eV of the edge, that vertical distance falls to zero. The other spin's edge lies about 0.17 eV higher.", "HSE06 puts the conduction bottom at zone-boundary point k = (0, 0, 0.5), so the electrons' masses may differ from these.", "The gap of these bands, 1.21 eV, is well under HSE06's, 3.78, but HSE06 can overstate the gaps of such compounds, so either may be the nearer.", "The remaining notes are on the crystal's structure and ground state.", "The crystal lies 10 meV per atom above another structure of this formula, a measured one (COD 1535336) in space group P-1 too but with its atoms arranged differently.", "The magnetic order is undecided, since the lowest states are too close to rank with confidence.", "Without a U, the gap in r²SCAN of a compound with moments on an open d shell can be several times too narrow."]}, "run_times": {"this_property": ["r²SCAN single point with band energies, 9 runs (36 atoms, 96 k-points, spin-polarised): from 45 s (bands at 1 k-point) to 2.5 min (bands at 160 k-points) on 16 vCPUs (AMD EPYC), summing to 16 min.", "BoltzTraP2, band interpolation and Boltzmann transport (36 atoms, 16 bands, 385 irreducible k-points): 13 s on 4 vCPUs (AMD EPYC).", "Together these used 4.3 vCPU-hours."]}}